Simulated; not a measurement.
{"material": "amorphous SiO₂/largely crystalline HfO₂ with an oxide layer of 50% Al and 50% Ca, at 3.6×10¹⁴ cations/cm²", "family": "thinner and thicker dipole layers between amorphous silica and largely crystalline hafnia", "design": {"dopant": "Al", "codopant": "Ca", "share": 50, "cations": 4}, "added_cations_1e14_per_cm2": {"Al": 1.81, "Ca": 1.81}, "method": "Learned potentials made this structure. NEP89 quenched the two films, and PET-MAD relaxed them, and then, with every mass set to 25 u, melted the middle of the stack at 5000 K, held it at 3200 K for 4.5 ps, cooled it to 1400 K in 9 ps and then to 100 K, and relaxed it. r²SCAN at 500 eV (PAW, Γ point, dipole correction) then relaxed it for up to 12 steps, towards 0.12 eV/Å. Atoms tagged 0 stayed where the potentials put them, and those tagged 2 moved as one body. The undoped stacks' and crystalline oxides' values were calculated beforehand in the DFT code, with the same PAW files. A threshold shift is the vacuum step of a blank, which is the same stack with a layer of HfO₂, less this stack's. The blank's layer has as many cations as this one. What HSE06 adds to the blank is taken from a blank with eight. No cell was tested for whether bonds still join the silica to the hafnia.", "check_against_measurements": "At this dose the method failed its check. With La, Al and Y, mean shifts from the blank were 0.165 V off, where predicting no shift gives 0.166, though the three came out in the measured order. From the stack with no layer, which wasn't the check's zero, they were 0.05 V off. The measured values were interpolated or scaled from other doses, and the other elements and quantities are unchecked at this one. Measured with Al alone, in other stacks: +40 mV for each 10¹⁴/cm² (Suarez-Segovia et al., IEEE Electron Device Letters), and +0.12 V for 0.56 nm of its oxide (Zheng et al., IEEE Transactions on Electron Devices, 2022). No measured shift was compared for Ca.", "limits": "There is no silicon channel, gate metal or fixed charge, and the layer was put at the interface by hand. The potentials have no explicit long-range electrostatics. PET-MAD's energies favour large dipoles more than r²SCAN's do, so it probably exaggerates differences between layers. The slab's free faces can set its gap. The melt's height is fixed by an assumed volume for each oxide, which the added thickness mostly repeats.", "note": "This is one small glass. Its step scatters from glass to glass by 0.6 to 1.2 V, depending on the layer, so only the mean of many is a prediction. A state's shares are as the DFT code divides it among the atoms, and another division would give other shares.", "zero_of_the_shifts": "The blank only adds HfO₂ to HfO₂, which should shift nothing, yet its vacuum step lies 0.21 ± 0.05 V from that of the stack with no layer, for an unknown cause. So the zero of these shifts is unsure by about that much, and those from the blank were mostly more negative than the measured ones.", "threshold_shift_of_all_cells_V": {"mean": -0.305, "standard_error": 0.076, "cells": 128, "mean_from_the_stack_with_no_layer": -0.091}, "r2SCAN": {"vacuum_step_hafnia_less_silica_eV": -0.407, "slab_gap_eV": 1.117, "highest_filled_state_shares": {"Si": 0.02, "O": 0.95, "Hf": 0.02, "Al": 0.01, "Ca": 0.0}, "lowest_empty_state_shares": {"Si": 0.58, "O": 0.42, "Hf": 0.0, "Al": 0.0, "Ca": 0.0}, "threshold_shift_V": -0.773, "largest_force_left_eV_per_angstrom": 0.057, "dopants": {"Al": {"effective_coordination_number": 4.76, "oxygen_bond_angstrom": 1.842, "share_of_its_oxygens_on_Si": 0.3, "share_of_its_oxygens_on_Hf": 0.7}, "Ca": {"effective_coordination_number": 5.46, "oxygen_bond_angstrom": 2.413, "share_of_its_oxygens_on_Si": 0.33, "share_of_its_oxygens_on_Hf": 0.75}}, "Si_O_Si_bridges": 43, "oxygens_on_one_Si": 9, "O_O_bonds": 0}, "structure_from_the_learned_potentials": {"cell_angstrom": [10.5, 10.5, 27.0], "elements": "Si O O O O O O O O O Si Si O Si O O O O O Si O O Si Si Si O O Si O O O O O Si Si Si Si O O O Si O Si O O Si O Si O O O O O O O Si Si O O Si O Si Si O O Si O O O O O Si Hf Hf O Hf Hf O O O Hf O Hf O O O O O O O O O O O Hf Hf O O O O O O O O O O O Hf O O O Hf O Hf Hf O Hf O O Hf O Hf Hf O O Hf O O Hf O O Hf Hf O Hf O O O Hf O Hf O O Hf Al O Ca O Al O O O Ca", "tags": "010010000000111110100001100110100011110101010110101010110010011000011110111212122212222222211122112221121221121212111212122211122111212111121221111111111", "positions_angstrom": [[1.001, 0.464, 6.007], [1.023, 9.631, 9.921], [0.733, 9.462, 5.381], [10.414, 1.648, 5.666], [3.18, 8.137, 10.921], [9.079, 9.995, 8.345], [3.467, 5.588, 7.22], [7.79, 6.24, 5.019], [2.524, 7.428, 5.394], [0.857, 7.606, 7.332], [3.625, 1.691, 6.471], [9.263, 5.832, 5.602], [7.286, 2.714, 13.914], [3.2, 0.201, 13.452], [0.492, 3.487, 10.59], [5.671, 4.665, 14.341], [7.371, 10.473, 12.151], [1.061, 4.887, 7.569], [2.011, 10.062, 12.44], [0.24, 6.236, 7.962], [2.949, 3.075, 6.958], [9.174, 3.035, 7.699], [0.988, 7.881, 5.73], [7.327, 8.943, 11.706], [2.011, 4.01, 10.795], [4.939, 6.402, 5.071], [7.831, 2.153, 5.641], [9.765, 2.464, 10.8], [0.174, 6.443, 9.549], [4.55, 7.909, 7.152], [4.81, 1.823, 9.981], [6.599, 3.22, 7.699], [0.977, 0.293, 7.613], [2.572, 4.368, 7.832], [6.493, 3.938, 13.18], [0.051, 10.498, 8.924], [0.44, 6.365, 11.186], [7.635, 8.898, 10.122], [10.41, 6.859, 5.01], [5.737, 8.376, 11.809], [3.802, 6.824, 6.186], [8.289, 3.228, 10.17], [9.294, 2.764, 6.075], [8.262, 8.055, 12.666], [5.089, 1.95, 5.803], [4.74, 8.311, 10.5], [2.807, 4.124, 9.376], [7.906, 3.385, 8.676], [9.426, 1.955, 12.224], [3.947, 0.714, 7.704], [4.251, 0.91, 12.413], [9.305, 6.053, 7.226], [10.098, 1.31, 9.722], [6.349, 5.993, 7.181], [1.821, 5.493, 11.395], [4.403, 2.254, 11.53], [7.565, 9.588, 8.675], [6.233, 4.165, 5.244], [0.781, 7.878, 11.795], [6.339, 5.727, 5.575], [6.504, 0.295, 8.449], [4.96, 0.569, 8.972], [1.813, 9.001, 11.218], [2.498, 0.951, 5.56], [7.126, 8.416, 7.656], [6.422, 2.822, 6.112], [9.533, 4.225, 5.35], [9.698, 5.861, 11.956], [5.419, 7.241, 9.452], [2.935, 2.98, 11.609], [4.633, 9.731, 9.758], [5.906, 7.376, 7.886], [1.617, 3.063, 17.85], [8.735, 3.057, 17.765], [5.528, 3.268, 12.02], [8.678, 7.044, 21.562], [5.201, 8.017, 17.842], [1.674, 8.298, 19.977], [3.41, 9.479, 18.231], [1.677, 0.324, 20.172], [3.427, 9.71, 20.461], [5.176, 8.298, 19.979], [6.622, 5.443, 15.942], [10.43, 5.894, 21.985], [3.427, 3.087, 21.932], [8.677, 5.572, 20.176], [10.427, 8.334, 21.934], [5.175, 3.048, 19.976], [6.923, 3.086, 21.932], [6.926, 8.336, 21.937], [3.428, 0.647, 21.986], [1.576, 9.778, 16.385], [2.791, 1.178, 14.677], [9.939, 6.388, 14.515], [3.427, 4.459, 20.461], [10.427, 9.709, 20.464], [9.042, 8.922, 16.201], [4.912, 4.294, 16.568], [10.428, 3.086, 21.93], [6.926, 0.647, 21.99], [1.677, 3.049, 19.976], [6.979, 6.86, 17.682], [10.394, 4.232, 18.355], [3.428, 5.896, 21.988], [4.927, 6.793, 16.118], [8.676, 8.298, 19.979], [5.179, 0.323, 20.172], [10.117, 0.129, 16.502], [8.245, 1.183, 17.052], [5.176, 5.573, 20.172], [3.399, 6.962, 18.204], [6.926, 9.709, 20.466], [7.102, 10.402, 14.927], [1.678, 7.044, 21.559], [4.966, 2.884, 17.873], [1.658, 4.362, 16.285], [8.18, 1.019, 13.642], [8.676, 0.322, 20.176], [5.294, 9.379, 16.434], [5.178, 1.794, 21.559], [6.883, 3.743, 18.275], [8.677, 1.794, 21.561], [5.176, 7.044, 21.562], [6.925, 5.897, 21.986], [8.644, 4.53, 16.342], [3.58, 0.128, 16.282], [6.995, 9.494, 18.268], [10.428, 0.647, 21.986], [1.678, 1.796, 21.559], [10.288, 6.922, 17.754], [10.398, 9.479, 18.368], [1.657, 8.264, 17.787], [6.925, 4.46, 20.461], [7.386, 6.69, 14.694], [10.428, 4.46, 20.46], [5.448, 1.29, 16.828], [0.098, 1.906, 17.346], [7.462, 5.012, 12.524], [8.612, 8.06, 17.895], [1.68, 5.574, 20.169], [0.007, 5.636, 16.217], [3.423, 8.337, 21.931], [8.676, 3.048, 19.977], [3.342, 5.638, 16.731], [8.494, 6.252, 13.235], [1.783, 6.926, 16.192], [5.899, 8.469, 14.394], [3.309, 4.26, 18.398], [6.777, 0.115, 16.66], [3.871, 9.524, 14.33], [3.111, 1.778, 17.515], [9.9, 0.34, 14.54], [10.268, 8.577, 13.973]]}, "structure_after_r2SCAN": {"cell_angstrom": [10.5, 10.5, 27.0], "elements": "Si O O O O O O O O O Si Si O Si O O O O O Si O O Si Si Si O O Si O O O O O Si Si Si Si O O O Si O Si O O Si O Si O O O O O O O Si Si O O Si O Si Si O O Si O O O O O Si Hf Hf O Hf Hf O O O Hf O Hf O O O O O O O O O O O Hf Hf O O O O O O O O O O O Hf O O O Hf O Hf Hf O Hf O O Hf O Hf Hf O O Hf O O Hf O O Hf Hf O Hf O O O Hf O Hf O O Hf Al O Ca O Al O O O Ca", "tags": "010010000000111110100001100110100011110101010110101010110010011000011110111212122212222222211122112221121221121212111212122211122111212111121221111111111", "positions_angstrom": [[1.001, 0.464, 6.007], [0.938, 9.47, 9.793], [0.733, 9.462, 5.381], [10.414, 1.648, 5.666], [3.078, 8.079, 10.835], [9.079, 9.995, 8.345], [3.467, 5.588, 7.22], [7.79, 6.24, 5.019], [2.524, 7.428, 5.394], [0.857, 7.606, 7.332], [3.625, 1.691, 6.471], [9.263, 5.832, 5.602], [7.162, 2.741, 13.92], [2.915, 0.2, 13.312], [0.436, 3.434, 10.638], [5.327, 4.536, 14.139], [7.134, 10.496, 11.978], [1.061, 4.887, 7.569], [1.833, 10.155, 12.173], [0.24, 6.236, 7.962], [2.949, 3.075, 6.958], [9.174, 3.035, 7.699], [0.988, 7.881, 5.73], [7.185, 8.938, 11.662], [1.943, 3.994, 10.818], [4.939, 6.402, 5.071], [7.831, 2.153, 5.641], [9.712, 2.408, 10.834], [0.151, 6.421, 9.548], [4.55, 7.909, 7.152], [4.687, 1.738, 9.959], [6.599, 3.22, 7.699], [0.977, 0.293, 7.613], [2.572, 4.368, 7.832], [6.34, 3.88, 13.091], [0.037, 10.479, 8.906], [0.314, 6.336, 11.2], [7.593, 8.845, 10.098], [10.41, 6.859, 5.01], [5.61, 8.329, 11.755], [3.802, 6.824, 6.186], [8.287, 3.233, 10.163], [9.294, 2.764, 6.075], [8.101, 8.088, 12.661], [5.089, 1.95, 5.803], [4.643, 8.241, 10.436], [2.739, 4.152, 9.395], [7.906, 3.385, 8.676], [9.248, 1.891, 12.216], [3.947, 0.714, 7.704], [4.117, 0.856, 12.409], [9.305, 6.053, 7.226], [10.115, 1.259, 9.766], [6.349, 5.993, 7.181], [1.684, 5.452, 11.46], [4.314, 2.176, 11.5], [7.565, 9.588, 8.675], [6.233, 4.165, 5.244], [0.706, 7.842, 11.804], [6.339, 5.727, 5.575], [6.504, 0.295, 8.449], [4.943, 0.516, 8.958], [1.701, 8.934, 11.125], [2.498, 0.951, 5.56], [7.126, 8.416, 7.656], [6.422, 2.822, 6.112], [9.533, 4.225, 5.35], [9.504, 5.914, 11.905], [5.376, 7.17, 9.427], [2.893, 2.976, 11.611], [4.601, 9.642, 9.666], [5.906, 7.376, 7.886], [1.054, 2.981, 17.688], [8.145, 2.993, 17.608], [5.53, 3.111, 11.894], [8.071, 6.963, 21.386], [4.632, 7.946, 17.67], [1.067, 8.218, 19.801], [2.834, 9.405, 18.046], [1.07, 0.243, 19.996], [2.82, 9.63, 20.285], [4.57, 8.218, 19.803], [6.087, 5.4, 15.761], [9.823, 5.814, 21.809], [2.82, 3.007, 21.756], [8.07, 5.491, 20.0], [9.82, 8.253, 21.758], [4.568, 2.967, 19.8], [6.316, 3.006, 21.756], [6.319, 8.256, 21.761], [2.821, 0.567, 21.81], [1.0, 9.664, 16.189], [2.41, 1.157, 14.509], [9.486, 6.332, 14.477], [2.82, 4.378, 20.285], [9.82, 9.628, 20.288], [8.432, 8.879, 16.076], [4.329, 4.22, 16.336], [9.821, 3.005, 21.754], [6.319, 0.566, 21.814], [1.07, 2.968, 19.8], [6.394, 6.786, 17.543], [9.816, 4.178, 18.166], [2.821, 5.816, 21.812], [4.375, 6.731, 15.927], [8.069, 8.218, 19.803], [4.572, 0.242, 19.996], [9.547, 0.056, 16.417], [7.676, 1.117, 16.915], [4.569, 5.492, 19.997], [2.834, 6.888, 18.025], [6.32, 9.629, 20.29], [6.597, 10.402, 14.742], [1.072, 6.963, 21.383], [4.39, 2.837, 17.676], [1.106, 4.282, 16.13], [7.853, 0.962, 13.554], [8.069, 0.242, 20.001], [4.762, 9.322, 16.273], [4.571, 1.714, 21.384], [6.284, 3.677, 18.094], [8.07, 1.714, 21.385], [4.57, 6.964, 21.386], [6.318, 5.817, 21.81], [8.067, 4.497, 16.22], [3.046, 0.059, 16.141], [6.416, 9.426, 18.1], [9.821, 0.566, 21.81], [1.071, 1.715, 21.383], [9.724, 6.868, 17.637], [9.829, 9.418, 18.202], [1.088, 8.179, 17.628], [6.319, 4.379, 20.285], [6.906, 6.658, 14.558], [9.821, 4.379, 20.284], [4.883, 1.223, 16.67], [-0.487, 1.869, 17.168], [7.254, 4.999, 12.439], [8.018, 7.978, 17.739], [1.073, 5.493, 19.993], [-0.549, 5.519, 16.168], [2.816, 8.257, 21.755], [8.069, 2.968, 19.801], [2.785, 5.573, 16.544], [8.199, 6.276, 13.166], [1.207, 6.867, 16.036], [5.443, 8.419, 14.259], [2.738, 4.196, 18.21], [6.228, 0.059, 16.484], [3.387, 9.43, 14.181], [2.534, 1.698, 17.351], [9.494, 0.207, 14.445], [10.151, 8.467, 14.054]]}, "run_times": ["melt and quench of 2 cells with the learned potential PET-MAD, 64 runs (153 atoms): 3,004 to 7,152 s each on 4 vCPUs (AMD EPYC).", "r²SCAN relaxation, 128 runs (153 atoms): 80 to 699 s each on 16 vCPUs (AMD EPYC, Intel Xeon).", "HSE06 single point, 4 runs (153 atoms): 375 to 753 s each on 16 vCPUs (AMD EPYC, Intel Xeon)."]}